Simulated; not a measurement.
{"reaction": "[RuF₄(H₂O)₂]⁻ + F⁻ ⇌ [RuF₅(H₂O)]²⁻ + H₂O", "what": "Binding of F⁻, to give Ru(III) with 5 × fluoride, at a net charge of −2", "ligand": {"name": "fluoride", "as_a_neutral_molecule": "HF", "SMILES_without_its_movable_protons,_and_with_its_donors_numbered": "[F-:1]"}, "about": "An equilibrium in water at 25 °C and infinite dilution, of the sort that decides what wet etches, cleans and polishes dissolve and keep in solution. A complex here has one central atom, and is given in its lowest form found, with whatever number of bound waters that has. Ions and ligands are crossed to fill series, so many of these species would really precipitate, polymerise or react further, or form too slowly to be seen, and none of that is considered.", "series": ["Binding of F⁻, to give M(III) with 5 × fluoride, at a net charge of −2", "Binding of L, with a charge of −1, to give Ru(III) with 5 × L, at a net charge of −2", "Binding of F⁻, to give Ru(III) with n × fluoride, at a net charge of +3 − n"], "method": {"solvent": "There are two models of the water, both inside a continuum. The fuller one gives each solute 12 explicit outer waters, beyond any that are bound to its centre. The other has no outer waters. The continuum has no hydrogen bonds, and hydrates small or highly charged ions too weakly, so without outer waters a reaction that neutralises charge is often too favourable by many powers of ten.", "structures": "The learned potential OrbMol-v2, with a cheap continuum and corrections from DFT, searched the number of bound waters, the donors, the protons' places, the shape and the conformation. The lowest forms were then relaxed in B3LYP-D4 by PySCF, in C-PCM water with SMD's radii, with def2-SVP on H to F, def2-TZVP on heavier atoms (less the main groups' f functions), and diffuse functions on N, chalcogens and halogens. They were ranked by their free energy in ωB97M-V, the main method, less 8 kJ/mol for each bound water, which is our estimate of its gain from outer waters. The lowest was given outer waters, as were any close second and any likely form with one or two more bound waters, which may last only among outer ones. The lowest of those was then taken, by that method and the potential's vibrations, or by DFT's own where those were in doubt. It's used in every method. The model with no outer waters uses the form from which that cluster was begun, which needn't be its own lowest. Except under its clusters, a species is described below as it is with no outer waters.", "outer_waters": "The learned potential searched about 250 arrangements of the outer waters on that form, and B3LYP-D4 relaxed the whole of the likeliest cluster in which the solute keeps its protons and ligands. Its vibrations are from one-sided differences of DFT's forces, less the potential's estimate of their anharmonic error. A solute X has the chemical potential of X(H₂O)₁₂, less that of (H₂O)₁₂ at a twelfth of the liquid's concentration. One minimum so stands for the liquid's many arrangements. Bound waters may come off as it relaxes, which leaves more than 12 outer ones, and those further ones are subtracted at water's own chemical potential. The solute's conformation isn't searched again among the waters, so it may keep an inner hydrogen bond that they would really open. A free ligand, or an ion with only water's ligands, usually has the mean of two or three independent searches. Any CCSD(T) value with outer waters is ωB97M-V's, plus what CCSD(T) changes in the reaction without them, in which each proton is for this counted as H₃O⁺ less H₂O. There is none if a species has another form among the waters.", "free_energies": "All methods share the terms for nuclear motion: a rigid rotor with B3LYP-D4's unscaled harmonic vibrations, from differences of its forces, with Grimme's free-rotor entropy for modes under about 100 cm⁻¹. Small imaginary wavenumbers, which waters' nearly free turns often give, count as real. The terms include the spin's multiplicity and the symmetry number, which for a complex and its clusters is that of its donors on the nearest ideal polyhedron, halved if it's chiral and its ligand isn't. A linear complex has the whole molecule's, if that is larger. Other forms, conformers and orbital degeneracy aren't counted. Solutes are at 1 mol/L, and water is the pure liquid.", "stand_ins": "So it searched again, with a closed-shell element standing in for the centre, for the forms and outer waters of [RuF₄(H₂O)₂]⁻, and for the forms and outer waters of [RuF₅(H₂O)]²⁻. DFT relaxed both results with the real element, and the second was taken if it was clearly lower or a new form.", "energies": "Final energies are single points by PySCF, in the def2-TZVPD basis with density fitting, in SMD's continuum of water at 25 °C, with SMD18's radii for Br and I and at least 2 Å for each metal. Elements past Kr have def2's scalar-relativistic core potentials, and there is no other relativity, no spin–orbit coupling and no counterpoise correction. The second continuum is C-PCM, with 1.2 times the van der Waals radii (1.32 Å for H, and at least 2.4 Å for metals) and no surface tensions. The values in a vacuum are on the same structures. There most ions with two or more negative charges don't bind their last electrons, which only the basis holds in. Open shells are unrestricted. Several fillings of the centre's open shell were tried where its levels lie close.", "water": "With outer waters, a water molecule's chemical potential is the step from (H₂O)₁₂ to (H₂O)₁₃, by the means of about 16 searches of each. Without them, it's that of one molecule in the continuum, at 55.34 mol/L.", "properties": "Charges, spins and Wiberg's bond orders are of ωB97M-V's orbitals in SMD, in intrinsic atomic orbitals that are built on the free atoms' Hartree–Fock orbitals. The frontier levels are that calculation's too, where the lowest empty one is often a diffuse state, and the dipole is about the centre of mass.", "tests": "Of 464 species that were searched again with twice the starts, 13 came out over 14 kJ/mol lower with outer waters, which is 2.5 powers of ten in a constant, and 13 as much higher. The largest fall was 25 kJ/mol. Of 925 searches of outer waters on ions that had several, 1 ended over 25 kJ/mol above their middle one, or the lower of two. Such a stray is left out, but wouldn't be noticed in a complex with a ligand, which nearly always has only one. In 189 reactions with no outer waters, ωB97M-V/def2-QZVPPD was 2.9 kJ/mol from the main method on average (4.2% of their free energies' mean size). In 189 reactions with no outer waters, ωB97M-V by Psi4 was 0.9 kJ/mol from the main method on average (1.3% of their free energies' mean size).", "runs": "The runs below include those on rival forms, whose warnings needn't apply to the forms that are used."}, "results": [{"model": "with 12 outer waters", "equation": "[RuF₄(H₂O)₂]⁻ + F⁻ ⇌ [RuF₅(H₂O)]²⁻ + H₂O", "known_error": "Against 553 binding constants that were measured, or follow from measured constants, ωB97M-V's values with 12 outer waters were 2.5 powers of ten off on average (50% of their mean size), with a mean error of +1.8. The other methods' average misses were: PBE0-D3(BJ) 3.3, r²SCAN-D4 2.9, CCSD(T) 2.5 (on 131). Between like-charged cases that differ only in the ion or the ligand, the 2741 changes were off by 67% of their measured mean size, and 92% of the 1754 of a power of ten or more had the right sign. Within one oxidation state, the 2708 changes were off by 67% of their measured mean size, and 92% of the 1736 of a power of ten or more had the right sign. The check of ωB97M-V, whose marks were 2 powers of ten, 50% and 85%, was missed. For the 270 with a ligand that we class, like this one, as binding by one donor, the mean error was +0.3, with a standard deviation of 1.9. For the 12 with this case's charges, the mean error was −0.8, with a standard deviation of 2.0. For the 44 with this ligand, the mean error was +0.1, with a standard deviation of 1.5. Too few have this ion to give an error for those.", "scatter": "Independent searches of one solute's outer waters scatter by about 6 kJ/mol, which here is a standard deviation of about 1.5 in the value.", "log₁₀ K of binding": {"ωB97M-V": -3.8, "PBE0-D3(BJ)": -5.2, "r²SCAN-D4": -4.8}, "agreement": "The 3 methods agree in sign, and span 1.4, or 37% of ωB97M-V's value. They share the structures and the model of the water, whose errors aren't in that spread."}, {"model": "with no outer waters", "equation": "[RuF₄(H₂O)₂]⁻ + F⁻ ⇌ [RuF₅(H₂O)]²⁻ + H₂O", "known_error": "Against 553 binding constants that were measured, or follow from measured constants, ωB97M-V's values with no outer waters were 9.3 powers of ten off on average (185% of their mean size), with a mean error of +9.3. The other methods' average misses were: PBE0-D3(BJ) 10.0, r²SCAN-D4 10.1, LC-ωPBE-D3(BJ) 10.4, CCSD(T) 9.1 (on 188). Between like-charged cases that differ only in the ion or the ligand, the 2741 changes were off by 121% of their measured mean size, and 93% of the 1754 of a power of ten or more had the right sign. Within one oxidation state, the 2708 changes were off by 120% of their measured mean size, and 93% of the 1736 of a power of ten or more had the right sign. The check of ωB97M-V, whose marks were 2 powers of ten, 50% and 85%, was missed. For the 270 with a ligand that we class, like this one, as binding by one donor, the mean error was +6.9, with a standard deviation of 5.1. For the 12 with this case's charges, the mean error was +3.5, with a standard deviation of 5.4. For the 44 with this ligand, the mean error was +14.4, with a standard deviation of 3.7. Too few have this ion to give an error for those.", "log₁₀ K of binding": {"ωB97M-V": 7.2, "PBE0-D3(BJ)": 6.8, "r²SCAN-D4": 7.8, "LC-ωPBE-D3(BJ)": 6.6}, "agreement": "The 4 methods agree in sign, and span 1.2, or 17% of ωB97M-V's value. They share the structures and the model of the water, whose errors aren't in that spread.", "in_another_continuum": {"ωB97M-V in C-PCM": 7.0}}], "free_energy's_parts_kJ_per_mol": {"ωB97M-V energy in a vacuum": 234.2, "ωB97M-V SMD solvation": -271.6, "B3LYP-D4 nuclear motion, with spin and symmetry": -3.9, "total with no outer waters": -41.3, "ωB97M-V change to the model with outer waters": 63.1, "total with 12 outer waters": 21.8}, "species": [{"species": "[RuF₄(H₂O)₂]⁻", "spin": "doublet", "spins_tried": ["doublet", "quartet"], "ωB97M-V_⟨S²⟩": 0.752, "coordination_number": 6, "shape": "octahedral", "opposite_each_other": ["F and F", "F and F", "H₂O and H₂O"], "bonds_to_the_centre": [{"donor": "F", "B3LYP-D4_lengths_Å": [1.989, 1.989, 1.989, 1.99], "ωB97M-V_bond_orders": [0.43, 0.43, 0.43, 0.43]}, {"donor": "H₂O", "B3LYP-D4_lengths_Å": [2.115, 2.115], "ωB97M-V_bond_orders": [0.3, 0.3]}], "ωB97M-V_charges_e": {"Ru": 1.5, "F, on average": -0.71, "H₂O, on average": 0.18}, "ωB97M-V_spin_on_the_centre": 0.89, "most_positive_proton": {"on": "O", "ωB97M-V_charge_e": 0.435, "B3LYP-D4_bond_length_Å": 0.974}, "ωB97M-V_levels_eV": {"highest filled": -8.377, "lowest empty": 0.423}, "ωB97M-V_dipole_D": 0.12, "ωB97M-V_SMD_solvation_energy_kJ_per_mol": -357.7, "B3LYP-D4_zero_point_energy_kJ_per_mol": 150.7, "symmetry_number": 8, "searched": {"relaxations by the learned potential": 1760, "constitutions ranked by DFT": 40, "forms that DFT began to relax": 58}, "other_forms": [{"form": "[RuF₄]⁻", "spin": "quartet", "shape": "square planar", "donors": {"F": 4}, "free_energy_above_it_with_no_outer_waters_kJ_per_mol": {"ωB97M-V": 33.7, "PBE0-D3(BJ)": 0.5, "r²SCAN-D4": -12.3, "LC-ωPBE-D3(BJ)": 12.9}}], "its_clusters_with_outer_waters": [{"hydrogen_bonds_given_to_the_outer_waters": 4, "hydrogen_bonds_taken_from_them": 7, "ωB97M-V_charge_on_them_e": -0.08, "B3LYP-D4_bonds_to_the_centre_Å": {"F": [1.978, 1.995, 2.005, 2.008], "H₂O": [2.099, 2.1]}, "ωB97M-V_chemical_potential_less_that_with_no_outer_waters_kJ_per_mol": -58.0}]}, {"species": "F⁻", "spin": "singlet", "ωB97M-V_most_negative_donor's_charge_e": -1.0, "ωB97M-V_levels_eV": {"highest filled": -10.196, "lowest empty": 3.901}, "ωB97M-V_dipole_D": 0.0, "ωB97M-V_SMD_solvation_energy_kJ_per_mol": -358.7, "B3LYP-D4_zero_point_energy_kJ_per_mol": 0.0, "symmetry_number": 1, "its_clusters_with_outer_waters": [{"hydrogen_bonds_given_to_the_outer_waters": 0, "hydrogen_bonds_taken_from_them": 5, "ωB97M-V_charge_on_them_e": -0.36, "ωB97M-V_chemical_potential_less_that_with_no_outer_waters_kJ_per_mol": -73.5}, {"hydrogen_bonds_given_to_the_outer_waters": 0, "hydrogen_bonds_taken_from_them": 4, "ωB97M-V_charge_on_them_e": -0.35, "ωB97M-V_chemical_potential_less_that_with_no_outer_waters_kJ_per_mol": -68.4}, {"hydrogen_bonds_given_to_the_outer_waters": 0, "hydrogen_bonds_taken_from_them": 4, "ωB97M-V_charge_on_them_e": -0.33, "ωB97M-V_chemical_potential_less_that_with_no_outer_waters_kJ_per_mol": -70.5}]}, {"species": "[RuF₅(H₂O)]²⁻", "spin": "doublet", "spins_tried": ["doublet", "quartet"], "ωB97M-V_⟨S²⟩": 0.752, "coordination_number": 6, "shape": "octahedral", "opposite_each_other": ["F and F", "F and F", "F and H₂O"], "bonds_to_the_centre": [{"donor": "F", "B3LYP-D4_lengths_Å": [1.999, 2.0, 2.0, 2.0, 2.04], "ωB97M-V_bond_orders": [0.41, 0.41, 0.41, 0.41, 0.37]}, {"donor": "H₂O", "B3LYP-D4_lengths_Å": [2.152], "ωB97M-V_bond_orders": [0.26]}], "ωB97M-V_charges_e": {"Ru": 1.52, "F, on average": -0.73, "H₂O": 0.15}, "ωB97M-V_spin_on_the_centre": 0.9, "most_positive_proton": {"on": "O", "ωB97M-V_charge_e": 0.431, "B3LYP-D4_bond_length_Å": 0.973}, "ωB97M-V_levels_eV": {"highest filled": -7.841, "lowest empty": 0.783}, "ωB97M-V_dipole_D": 10.41, "ωB97M-V_SMD_solvation_energy_kJ_per_mol": -957.2, "B3LYP-D4_zero_point_energy_kJ_per_mol": 88.7, "symmetry_number": 4, "searched": {"relaxations by the learned potential": 1760, "constitutions ranked by DFT": 28, "forms that DFT began to relax": 38}, "other_forms": [{"form": "[RuF₅]²⁻", "spin": "quartet", "shape": "square pyramidal", "donors": {"F": 5}, "free_energy_above_it_with_no_outer_waters_kJ_per_mol": {"ωB97M-V": 51.9, "PBE0-D3(BJ)": 26.1, "r²SCAN-D4": 22.3, "LC-ωPBE-D3(BJ)": 31.5}}], "B3LYP-D4_harmonic_wavenumbers_cm⁻¹": "101 134 144 177 179 200 208 221 222 239 370 436 441 450 451 498 570 673 1595 3724 3794", "B3LYP-D4_atoms_Å": "Ru 0.000 0.000 0.000; F 0.522 1.972 0.000; F 0.814 -0.257 1.809; F -0.824 0.212 -1.810; F 1.748 -0.473 -0.849; F -1.758 0.432 0.848; O -0.552 -2.080 -0.011; H -0.129 -2.560 0.722; H -1.507 -2.190 0.140", "its_clusters_with_outer_waters": [{"hydrogen_bonds_given_to_the_outer_waters": 2, "hydrogen_bonds_taken_from_them": 9, "ωB97M-V_charge_on_them_e": -0.41, "B3LYP-D4_bonds_to_the_centre_Å": {"F": [1.983, 2.002, 2.004, 2.008, 2.066], "H₂O": [2.098]}, "ωB97M-V_chemical_potential_less_that_with_no_outer_waters_kJ_per_mol": -74.7}], "the_first_cluster's_B3LYP-D4_atoms_Å": "Ru 0.000 0.000 0.000; F 0.847 1.847 -0.374; F 0.629 0.109 1.900; F -0.610 -0.090 -1.904; F 1.705 -0.892 -0.480; F -1.761 0.845 0.464; O -0.877 -1.866 0.388; H -0.197 -2.591 0.459; H -1.316 -1.857 1.285; O 1.813 -2.079 2.847; H 1.357 -1.257 2.544; H 1.439 -2.270 3.720; O -0.165 2.284 3.304; H 0.213 1.494 2.860; H -0.240 2.933 2.565; O 4.143 0.011 -0.950; H 4.557 -0.624 -1.554; H 3.251 -0.368 -0.753; O 2.724 2.044 -2.203; H 3.379 1.404 -1.841; H 1.997 2.023 -1.529; O -0.190 3.876 0.985; H -1.069 3.868 0.550; H 0.283 3.159 0.497; O -2.578 0.845 3.000; H -2.420 0.858 2.028; H -1.823 1.384 3.326; O 1.358 0.157 -3.812; H 0.644 -0.018 -3.165; H 1.895 0.845 -3.362; O 0.987 -3.754 0.859; H 1.329 -3.247 1.640; H 0.584 -4.553 1.230; O -1.985 -1.832 2.850; H -2.183 -0.877 3.028; H -1.265 -2.055 3.460; O -2.539 3.229 -0.487; H -2.354 2.358 -0.070; H -2.190 3.089 -1.396; O -1.364 2.341 -2.878; H -1.102 1.452 -2.546; H -1.967 2.162 -3.615; O 3.786 4.563 -2.444; H 3.391 3.660 -2.359; H 3.147 5.058 -2.978"}], "run_times": ["a search by a learned potential (OrbMol-v2, with a cheap continuum), with single points by B3LYP-D4 in C-PCM water in PySCF, 9 runs (3 to 14 atoms): 18 to 156 s each on 8 vCPUs (AMD EPYC).", "relaxation of the likeliest forms by B3LYP-D4 in C-PCM water, in PySCF, 16 runs (8 to 14 atoms): 157 to 931 s each on 8 vCPUs (AMD EPYC, Intel Xeon).", "a search by a learned potential (OrbMol-v2, with a cheap continuum), with single points and forces by B3LYP-D4 in C-PCM water in PySCF, 4 runs (9 to 14 atoms): 71 to 262 s each on 8 vCPUs (AMD EPYC, Intel Xeon).", "a search by a learned potential (OrbMol-v2, with a cheap continuum and a closed-shell stand-in for the centre), with single points by B3LYP-D4 in C-PCM water in PySCF, 4 runs (8 to 9 atoms): 61 to 141 s each on 8 vCPUs (AMD EPYC, Intel Xeon).", "a search by a learned potential (OrbMol-v2, with a cheap continuum and a closed-shell stand-in for the centre), with single points and forces by B3LYP-D4 in C-PCM water in PySCF, 4 runs (9 to 11 atoms): 87 to 168 s each on 8 vCPUs (AMD EPYC, Intel Xeon).", "relaxation of the likeliest forms by B3LYP-D4 in C-PCM water, in PySCF, 3 runs (3 to 6 atoms): 17 to 527 s each on 4 vCPUs (AMD EPYC, Intel Xeon).", "vibrations by B3LYP-D4 in C-PCM water, in PySCF, 4 runs (3 to 9 atoms): 5 to 223 s each on 4 vCPUs (AMD EPYC, Intel Xeon).", "def2-TZVPD single points in PySCF, in four functionals in SMD water, and in ωB97M-V also in C-PCM and a vacuum, 17 runs (1 to 11 atoms): 8 to 429 s each on 4 vCPUs (AMD EPYC, Intel Xeon).", "vibrations by B3LYP-D4 in C-PCM water, in PySCF (11 atoms): 89 s on 16 vCPUs (AMD EPYC).", "a search of outer waters by a learned potential (OrbMol-v2, with a cheap continuum), 5 runs (37 to 47 atoms): 409 to 732 s each on 32 vCPUs (AMD EPYC, Intel Xeon).", "relaxation with outer waters by B3LYP-D4 in C-PCM water, in PySCF, 7 runs (37 to 47 atoms): 219 to 1,555 s each on 16 vCPUs (AMD EPYC).", "a search of outer waters by a learned potential (OrbMol-v2, with a cheap continuum), with a closed-shell stand-in for the centre, 2 runs (45 to 47 atoms): 962 to 1,444 s each on 32 vCPUs (AMD EPYC).", "vibrations with outer waters by B3LYP-D4 in C-PCM water, in PySCF, 7 runs (37 to 47 atoms): 590 to 1,680 s each on 32 vCPUs (AMD EPYC, Intel Xeon).", "def2-TZVPD single points in PySCF, in three functionals in SMD water, 2 runs (45 to 47 atoms): 978 to 1,021 s each on 16 vCPUs (AMD EPYC, Intel Xeon).", "single point by B3LYP-D4 in C-PCM water, in PySCF (1 atoms): 10 s on 4 vCPUs (AMD EPYC).", "def2-TZVPD single points in PySCF, in three functionals in SMD water, 3 runs (37 atoms): 510 to 528 s each on 8 vCPUs (AMD EPYC)."]}